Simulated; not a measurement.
{"formula": "V3Ni", "space_group": "Pm-3n", "property": "barrier to an atom's migration", "of": {"atom": "V", "mechanism": "vacancy", "path": "the easiest"}, "method": {"name": "r²SCAN in a supercell, on paths from nudged elastic bands in the learned potential PET-OMat", "program": "The DFT code, with UPET 0.3.1 and ASE 3.30 for the paths", "known_error": "For vacancies in eight pure metals in our tests, plain r²SCAN missed measured barriers by 0.12 eV on average."}, "notes": ["The barrier is the least energy, above the lowest form of one isolated vacancy, at which the hops that were found join into an endless path. The energy to make the vacancy, its binding to other defects, and zero-point motion are left out.", "The supercell has 64 atoms and repeats every 9.3 Å, with the crystal's lattice held. The vacancy is neutral, since the crystal is a metal.", "The potential's own figures and the size corrections come from structures that the learned potential PET-OMat relaxed and DFT didn't. The potential was trained on PBE.", "Only hops between V's own sites were tried, though in an alloy a path through another element's may be lower.", "Each energy has its own size correction, for the strain between the defect and its periodic copies, which the potential finds in a cell of 256 atoms.", "For such a defect a potential can be much farther from DFT than for a simple ion in a salt. PET-OMat takes no spins as input, and learned mostly from parallel ones.", "The search follows a limited number of forms and hops, and can miss a lower path.", "Fixed settings of the search for hops, unless a run says otherwise: BFGS relaxes the defect's forms to 0.015 eV/Å or for 150 steps, whichever comes first. Each hop is first relaxed halfway along, in up to 5 of the roomiest ways past the atoms in between. Only hops that may bear on a barrier, and a few more, get a band, by one of those ways. Another way gets one only if its middle lies below that band's top, so a lower way can be missed. A band starts with 5 to 9 images between its ends, and has springs of 1 eV/Å² and the improved tangent. FIRE moves it to 0.3 eV/Å or for 25 steps, and then, with its top image climbing and looser limits for the others, to 0.04 eV/Å or for 80 steps. A band that passes a resting place is split there. A top image that hasn't settled is then moved on its own, by BFGS. A hop is given up if its ends relax to other places, if over 0.12 eV/Å is left on its top image, or if an atom jumps over 2.2 Å between images. In a larger cell BFGS relaxes each form and saddle to 0.01 eV/Å or for 110 steps, with a saddle kept from moving along its unstable mode, or along its band if none is found. It counts as lost there if its fastest atom's distance to one of its 4 nearest neighbours changes by over 0.3 Å. Any band still running 120 minutes into the search is stopped, and so is any relaxation at 180 minutes.", "Fixed settings of the denser bands in PET-OMat: up to 12 hops that still have no saddle, and may decide the easiest path or the barrier that was asked for, get such bands from two starts, and keep the lower. Those have 7 to 35 images between their ends, whatever number the run has set, and springs of 5 eV/Å². FIRE moves them whole for up to 250 steps, and only then do their top images climb, by BFGS. They are given up 220 minutes into the search, and in this potential the search's other two limits on time are 180 minutes longer than usual.", "Fixed settings of DFT's correction of a hop: it takes up to 10 quasi-Newton steps, which start from the potential's force constants and move no atom over 0.2 Å. They end once the next is predicted to change the energy by under 0.02 eV, or 0.06 after the last that is allowed, and that change is added. A saddle whose first forces reach 0.15 eV/Å (rms) is also tested by a step off it, if any step is left."], "caution": "The crystal's structure or ground state is in some doubt; see the notes after the results.", "values": {"barrier_eV": 0.37, "path_crosses_the_crystal": "along ⟨100⟩, or along a like direction in a separate row", "hops_calculated_in_DFT": [{"between": "two V sites", "length_Å": 2.32, "direction": "along ⟨100⟩", "saddle_above_the_lowest_form_eV": 0.37}], "neighbours_of_the_moving_atom": {"at_the_limiting_saddle": "2 Ni at 2.44 Å and 4 V at 2.66 Å", "nearest_other_atom_there": "Ni at 3.20 Å", "nearest_Ni_there_had_they_not_moved": "2.32 Å", "nearest_Ni_when_it_is_on_its_lattice_site": "4 at 2.59 Å"}, "size_correction_in_the_barrier_eV": -0.07, "by_the_learned_potential_alone": {"barrier_eV": 0.36, "energies_along_the_limiting_hop_without_size_correction_eV": [0.01, 0.14, 0.37, 0.43, 0.37, 0.14, 0.0], "limiting_hop_bows_by_Å": 0.0}}, "structure": {"cell": {"a": 4.641}, "sites": [["V", "6c", 0.25, 0, 0.5], ["Ni", "2a", 0, 0, 0]], "relaxed_in": "r²SCAN", "starting_structure": "a calculated one from the Materials Project"}, "ground_state": {"method": "r²SCAN", "program": "dft", "energy_above_hull_meV_per_atom": 0, "magnetic_order": "antiferromagnetic"}, "notes_on_the_results": {"notes": ["The supercell's net moment is 1.7 μB with the vacancy at rest, and 2.2 at the saddle, where the moving V has 1.4. Each was started from one pattern of spins, and other states of the spins or orbitals, which weren't searched, could shift the barrier. Hops that differ only in the spins of their two sites count as one, so another of them may be lower.", "On the potential's vacancy and saddle, r²SCAN found forces of 0.11 eV/Å (rms). Relaxing them in r²SCAN moved atoms by up to 0.04 Å. That took 1 step for the vacancy and 1 step for the saddle.", "Of 2 candidate hops, the potential has a finished band for each. With no correction for the cell's size, it has the limiting hop's top at 0.43 eV. The lowest hop that this calculation left to the potential is one of 2.84 Å along ⟨211⟩, with its top at 1.70 eV.", "Joining hops into one network in all three directions takes 1.78 eV, by a calculation that rests partly on structures which only the potential relaxed.", "In the supercell the potential has 0.43 eV for the saddle that limits its own easiest path, and on the same structures, with no atom moved, a second potential, MACE-MPA-0, has 0.48 eV.", "The remaining notes are on the crystal's structure and ground state.", "DFT often gives a metal weak moments that the real one lacks, so this one's may not be real."]}, "run_times": {"this_property": ["The learned potential PET-OMat, relaxations and nudged elastic bands for a vacancy's hops, then single points of the smaller cell in MACE-MPA-0 (63 atoms, at least 2 paths, minima and saddles relaxed again with 255 atoms): 79 s on 16 vCPUs (AMD EPYC).", "The learned potential PET-OMat, finite-difference Hessian to precondition DFT's steps, 2 runs (63 atoms): 40 to 44 s each on 4 vCPUs (AMD EPYC).", "r²SCAN single point, 4 runs (63 atoms, 5×5×5 k-mesh, spin-polarised): 9.9 to 14 min each on 16 vCPUs (AMD EPYC), summing to 47 min.", "Together these used 13 vCPU-hours."]}}